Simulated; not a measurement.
{"material": "amorphous SiO₂/largely crystalline HfO₂ with an oxide layer of 50% Al and 50% Ba", "family": "dipole layers between amorphous silica and largely crystalline hafnia", "design": {"dopant": "Ba", "codopant": "Al", "share": 50}, "added_cations_1e14_per_cm2": {"Al": 3.63, "Ba": 3.63}, "method": "Learned potentials made this structure. NEP89 quenched the two films, and PET-MAD relaxed them, and then, with every mass set to 25 u, melted the middle of the stack at 5000 K, held it at 3200 K for 4.5 ps, cooled it to 1400 K in 9 ps and then to 100 K, and relaxed it. r²SCAN at 500 eV (PAW, Γ point, dipole correction) then relaxed it for up to 12 steps, towards 0.12 eV/Å. Atoms tagged 0 stayed where the potentials put them, and those tagged 2 moved as one body. The undoped stacks' and crystalline oxides' values were calculated beforehand in the DFT code, with the same PAW files. A threshold shift is the vacuum step of a blank, which is the same stack with a layer of HfO₂, less this stack's.", "check_against_measurements": "This method missed its check: for six elements, differences between mean shifts were 0.32 V off, where 0.25 was allowed and predicting no change gives 0.44. That supports a large change's direction, and not its size. The other quantities are unchecked. Measured with Al alone, in other stacks: +40 mV for each 10¹⁴/cm² (Suarez-Segovia et al., IEEE Electron Device Letters), and +0.12 V for 0.56 nm of its oxide (Zheng et al., IEEE Transactions on Electron Devices, 2022). No measured shift was compared for Ba.", "limits": "There is no silicon channel, gate metal or fixed charge, and the layer was put at the interface by hand. The potentials have no explicit long-range electrostatics. PET-MAD's energies favour large dipoles more than r²SCAN's do, so it probably exaggerates differences between layers. The slab's free faces can set its gap. The melt's height is fixed by an assumed volume for each oxide, which the added thickness mostly repeats.", "note": "This is one small glass. Its step scatters from glass to glass by 0.6 to 1.2 V, depending on the layer, so only the mean of many is a prediction. A state's shares are as the DFT code divides it among the atoms, and another division would give other shares.", "zero_of_the_shifts": "The blank only adds HfO₂ to HfO₂, which should shift nothing, yet its vacuum step lies 0.26 ± 0.05 V from that of the stack with no layer, for an unknown cause. So the zero of these shifts is unsure by about that much, and those from the blank were mostly more negative than the measured ones.", "threshold_shift_of_all_cells_V": {"mean": -0.695, "standard_error": 0.081, "cells": 128, "mean_from_the_stack_with_no_layer": -0.43}, "r2SCAN": {"vacuum_step_hafnia_less_silica_eV": 0.075, "slab_gap_eV": 3.99, "highest_filled_state_shares": {"O": 0.96, "Si": 0.0, "Hf": 0.04, "Al": 0.0, "Ba": 0.0}, "lowest_empty_state_shares": {"O": 0.64, "Si": 0.15, "Hf": 0.03, "Al": 0.01, "Ba": 0.17}, "threshold_shift_V": -1.929, "largest_force_left_eV_per_angstrom": 0.085, "dopants": {"Al": {"effective_coordination_number": 4.32, "oxygen_bond_angstrom": 1.799, "share_of_its_oxygens_on_Si": 0.2, "share_of_its_oxygens_on_Hf": 0.8}, "Ba": {"effective_coordination_number": 5.4, "oxygen_bond_angstrom": 2.711, "share_of_its_oxygens_on_Si": 0.47, "share_of_its_oxygens_on_Hf": 0.65}}, "Si_O_Si_bridges": 44, "oxygens_on_one_Si": 8, "O_O_bonds": 0}, "structure_from_the_learned_potentials": {"cell_angstrom": [10.5, 10.5, 29.0], "elements": "O O O O O O O O O O Si O O Si O Si O Si Si Si O O Si O Si Si O O O O O O O O O Si Si Si Si O O O O Si Si Si Si O O O O O O Si O Si Si Si O Si Si O O O Si O O O O O O O Hf O O Hf O O O Hf Hf O Hf O Hf Hf Hf Hf O Hf O O Hf O O O Hf Hf Hf O O O O O O O O O O O O Hf Hf O Hf Hf O O O Hf O O Hf O O O O O Hf O O O O O O Hf O O Hf O O O O Hf O Al O Ba O O O Al Ba Al O Ba O O O Al O Ba", "tags": "000000101001100110010111001110000001011111110011010100101011101010111111111211222211112211212122112222211112221211221211111121212122122122112222111111111111111111", "positions_angstrom": [[5.554, 1.892, 6.222], [6.562, 4.452, 5.714], [10.26, 9.547, 7.66], [0.335, 1.472, 8.778], [4.855, 10.169, 7.587], [3.696, 0.195, 5.246], [0.103, 4.428, 10.112], [0.95, 10.071, 5.333], [1.295, 8.872, 12.249], [6.982, 8.707, 7.688], [5.445, 3.518, 6.516], [8.308, 3.497, 15.702], [4.688, 1.26, 11.38], [2.313, 3.588, 6.15], [0.058, 5.784, 7.925], [4.056, 7.272, 10.033], [5.13, 7.412, 11.278], [0.138, 5.9, 6.311], [1.889, 1.726, 8.382], [2.646, 9.005, 15.533], [4.656, 7.613, 8.492], [0.983, 7.078, 10.102], [1.816, 10.164, 13.121], [8.059, 3.73, 9.523], [2.177, 0.62, 5.706], [10.296, 10.442, 8.988], [7.275, 6.486, 12.414], [2.219, 0.926, 12.155], [9.564, 2.193, 11.142], [8.821, 9.131, 5.629], [3.919, 3.954, 6.058], [5.776, 3.847, 8.106], [0.394, 7.495, 5.961], [2.238, 0.575, 7.314], [6.264, 9.827, 5.446], [5.873, 0.142, 11.258], [7.304, 8.705, 6.074], [3.194, 1.746, 11.163], [10.448, 5.977, 9.551], [9.822, 6.581, 13.208], [8.918, 10.477, 9.805], [6.338, 5.581, 10.088], [3.062, 8.489, 10.339], [3.417, 4.885, 11.75], [7.601, 5.665, 6.156], [6.919, 4.729, 8.91], [8.648, 0.822, 11.161], [3.049, 9.655, 14.044], [7.612, 5.646, 7.779], [3.427, 5.778, 10.325], [9.173, 5.46, 5.71], [8.916, 0.121, 12.548], [2.057, 3.175, 7.698], [10.387, 9.056, 6.117], [0.886, 9.745, 9.917], [5.102, 0.3, 6.102], [5.969, 6.071, 11.558], [5.566, 8.991, 8.452], [2.477, 5.334, 12.935], [1.496, 8.503, 10.69], [9.24, 3.673, 10.608], [7.103, 7.134, 5.619], [5.028, 4.937, 12.231], [1.957, 2.213, 5.284], [8.841, 6.104, 12.067], [1.336, 4.87, 5.8], [5.783, 9.663, 9.934], [6.058, 9.987, 12.678], [3.047, 3.325, 11.463], [9.111, 6.442, 10.456], [2.847, 1.525, 9.626], [7.099, 1.253, 11.06], [6.881, 2.428, 19.2], [8.698, 0.919, 15.406], [8.513, 6.755, 20.032], [1.35, 7.166, 22.222], [7.797, 4.162, 20.034], [1.188, 4.323, 19.659], [8.349, 5.8, 23.697], [10.1, 4.501, 23.326], [4.852, 1.916, 22.225], [4.852, 5.797, 23.694], [9.976, 7.841, 19.063], [8.799, 9.543, 19.083], [0.766, 4.287, 17.327], [10.1, 0.577, 19.608], [6.598, 9.749, 23.324], [6.602, 4.504, 23.325], [0.593, 2.611, 16.051], [8.432, 9.893, 17.018], [6.598, 8.277, 21.932], [1.382, 7.113, 20.114], [1.349, 1.915, 22.226], [1.522, 7.863, 15.268], [1.348, 8.606, 23.747], [8.348, 0.548, 23.701], [5.044, 8.177, 18.056], [9.688, 4.762, 19.84], [10.098, 9.751, 23.325], [3.101, 3.026, 21.94], [10.1, 3.027, 21.938], [8.347, 8.606, 23.744], [4.853, 3.357, 23.751], [5.285, 7.364, 19.953], [6.587, 9.207, 17.116], [3.154, 7.246, 18.389], [2.666, 4.747, 17.559], [4.846, 0.547, 23.696], [10.1, 8.276, 21.934], [3.1, 8.278, 21.934], [1.32, 1.554, 20.16], [8.349, 7.165, 22.219], [2.84, 5.451, 19.458], [10.198, 0.767, 17.536], [4.849, 7.165, 22.22], [3.101, 4.501, 23.327], [0.901, 9.423, 19.368], [1.35, 5.796, 23.695], [8.917, 8.958, 14.909], [6.318, 5.598, 19.53], [8.499, 1.68, 20.17], [0.518, 5.357, 15.646], [10.007, 7.155, 15.299], [3.699, 9.662, 19.097], [8.351, 3.358, 23.751], [6.025, 6.468, 17.599], [10.097, 5.748, 21.739], [7.647, 1.389, 17.657], [8.35, 1.914, 22.226], [5.004, 1.849, 19.933], [1.349, 3.354, 23.754], [3.092, 0.499, 21.74], [4.628, 4.691, 19.81], [3.1, 5.75, 21.74], [10.095, 0.498, 21.741], [3.204, 1.076, 19.492], [4.849, 8.605, 23.748], [6.597, 0.499, 21.74], [7.073, 4.962, 16.304], [9.649, 3.324, 18.194], [1.347, 0.546, 23.699], [6.601, 5.749, 21.737], [6.602, 3.028, 21.937], [3.098, 9.752, 23.325], [6.496, 3.977, 17.998], [9.095, 2.236, 16.735], [9.752, 8.232, 17.128], [6.699, 2.425, 13.94], [2.082, 10.161, 16.451], [2.551, 1.833, 17.85], [5.721, 4.542, 15.027], [2.392, 8.484, 19.414], [0.518, 3.686, 13.654], [1.325, 1.154, 16.813], [10.183, 5.903, 18.245], [6.351, 8.328, 14.444], [8.156, 6.442, 15.558], [4.062, 8.355, 16.092], [8.802, 4.426, 12.024], [9.471, 10.429, 14.17], [0.666, 0.272, 14.062], [3.388, 5.814, 15.409]]}, "structure_after_r2SCAN": {"cell_angstrom": [10.5, 10.5, 29.0], "elements": "O O O O O O O O O O Si O O Si O Si O Si Si Si O O Si O Si Si O O O O O O O O O Si Si Si Si O O O O Si Si Si Si O O O O O O Si O Si Si Si O Si Si O O O Si O O O O O O O Hf O O Hf O O O Hf Hf O Hf O Hf Hf Hf Hf O Hf O O Hf O O O Hf Hf Hf O O O O O O O O O O O O Hf Hf O Hf Hf O O O Hf O O Hf O O O O O Hf O O O O O O Hf O O Hf O O O O Hf O Al O Ba O O O Al Ba Al O Ba O O O Al O Ba", "tags": "000000101001100110010111001110000001011111110011010100101011101010111111111211222211112211212122112222211112221211221211111121212122122122112222111111111111111111", "positions_angstrom": [[5.554, 1.892, 6.222], [6.562, 4.452, 5.714], [10.26, 9.547, 7.66], [0.335, 1.472, 8.778], [4.855, 10.169, 7.587], [3.696, 0.195, 5.246], [0.091, 4.404, 10.094], [0.95, 10.071, 5.333], [1.348, 8.845, 12.246], [6.982, 8.707, 7.688], [5.445, 3.518, 6.516], [8.366, 3.293, 15.57], [4.652, 1.08, 11.43], [2.313, 3.588, 6.15], [0.058, 5.784, 7.925], [4.022, 7.265, 10.002], [5.103, 7.426, 11.229], [0.138, 5.9, 6.311], [1.889, 1.726, 8.382], [2.699, 8.83, 15.408], [4.656, 7.613, 8.492], [0.945, 7.058, 10.114], [1.84, 10.152, 13.103], [8.055, 3.701, 9.472], [2.177, 0.62, 5.706], [10.296, 10.442, 8.988], [7.258, 6.479, 12.347], [2.183, 0.964, 12.167], [9.534, 2.173, 11.12], [8.821, 9.131, 5.629], [3.919, 3.954, 6.058], [5.776, 3.847, 8.106], [0.394, 7.495, 5.961], [2.238, 0.575, 7.314], [6.264, 9.827, 5.446], [5.895, 0.046, 11.291], [7.304, 8.705, 6.074], [3.218, 1.685, 11.143], [10.428, 5.954, 9.545], [9.845, 6.575, 13.064], [8.865, 10.528, 9.702], [6.286, 5.518, 10.098], [3.02, 8.486, 10.26], [3.366, 4.854, 11.687], [7.601, 5.665, 6.156], [6.919, 4.729, 8.91], [8.637, 0.792, 11.114], [3.099, 9.66, 14.0], [7.612, 5.646, 7.779], [3.391, 5.774, 10.28], [9.173, 5.46, 5.71], [9.02, -0.016, 12.408], [2.057, 3.175, 7.698], [10.387, 9.056, 6.117], [0.817, 9.728, 9.965], [5.102, 0.3, 6.102], [5.919, 6.078, 11.542], [5.566, 8.991, 8.452], [2.32, 5.181, 12.818], [1.473, 8.476, 10.688], [9.219, 3.651, 10.577], [7.103, 7.134, 5.619], [4.928, 5.044, 12.278], [1.957, 2.213, 5.284], [8.812, 6.076, 11.99], [1.336, 4.87, 5.8], [5.819, 9.632, 9.927], [6.131, 9.866, 12.691], [3.21, 3.276, 11.342], [9.054, 6.408, 10.37], [2.848, 1.448, 9.611], [7.08, 1.205, 11.116], [6.913, 2.2, 19.054], [8.678, 0.74, 15.266], [8.537, 6.507, 19.856], [1.392, 6.9, 22.034], [7.842, 3.917, 19.883], [1.248, 4.103, 19.454], [8.392, 5.535, 23.51], [10.142, 4.235, 23.139], [4.895, 1.651, 22.037], [4.895, 5.532, 23.506], [10.015, 7.595, 18.911], [8.851, 9.302, 18.92], [0.815, 4.077, 17.19], [10.147, 0.341, 19.448], [6.64, 9.484, 23.136], [6.645, 4.239, 23.137], [0.649, 2.41, 15.927], [8.483, 9.674, 16.874], [6.641, 8.012, 21.744], [1.44, 6.867, 19.914], [1.391, 1.65, 22.038], [1.6, 7.695, 15.044], [1.391, 8.34, 23.559], [8.39, 0.282, 23.514], [5.09, 7.956, 17.917], [9.727, 4.506, 19.683], [10.14, 9.486, 23.137], [3.143, 2.761, 21.753], [10.142, 2.762, 21.751], [8.389, 8.341, 23.556], [4.896, 3.092, 23.564], [5.285, 7.103, 19.788], [6.629, 9.0, 16.961], [3.204, 7.017, 18.18], [2.722, 4.527, 17.376], [4.889, 0.282, 23.509], [10.142, 8.011, 21.747], [3.142, 8.013, 21.747], [1.363, 1.321, 19.961], [8.392, 6.9, 22.032], [2.912, 5.219, 19.273], [10.227, 0.55, 17.365], [4.891, 6.9, 22.032], [3.143, 4.235, 23.139], [0.95, 9.183, 19.197], [1.393, 5.531, 23.507], [8.955, 8.797, 14.8], [6.38, 5.356, 19.359], [8.539, 1.436, 19.985], [0.552, 5.179, 15.511], [10.081, 6.981, 15.159], [3.754, 9.416, 18.927], [8.393, 3.092, 23.564], [6.106, 6.271, 17.43], [10.14, 5.483, 21.552], [7.665, 1.172, 17.5], [8.392, 1.649, 22.039], [5.039, 1.59, 19.748], [1.392, 3.089, 23.567], [3.135, 0.234, 21.552], [4.693, 4.434, 19.613], [3.142, 5.484, 21.553], [10.138, 0.233, 21.554], [3.248, 0.826, 19.313], [4.892, 8.34, 23.56], [6.639, 0.234, 21.553], [7.133, 4.774, 16.144], [9.704, 3.078, 18.059], [1.389, 0.281, 23.511], [6.644, 5.484, 21.549], [6.645, 2.762, 21.75], [3.141, 9.487, 23.137], [6.59, 3.762, 17.836], [9.12, 2.027, 16.619], [9.821, 8.007, 16.975], [6.552, 2.016, 14.121], [2.08, 9.887, 16.406], [2.652, 1.587, 17.647], [5.75, 4.343, 14.915], [2.431, 8.243, 19.213], [0.384, 3.486, 13.589], [1.364, 0.929, 16.662], [10.192, 5.664, 18.093], [6.397, 8.086, 14.416], [8.228, 6.242, 15.369], [4.117, 8.167, 15.927], [8.757, 4.412, 11.964], [9.483, 10.268, 14.054], [0.67, 0.191, 14.06], [3.399, 5.615, 15.239]]}, "run_times": ["melt and quench of 2 cells with the learned potential PET-MAD, 64 runs (162 atoms): 2,515 to 5,271 s each on 4 vCPUs (AMD EPYC, Intel Xeon).", "r²SCAN relaxation, 128 runs (162 atoms): 84 to 915 s each on 16 vCPUs (AMD EPYC, Intel Xeon).", "HSE06 single point, 4 runs (162 atoms): 379 to 1,149 s each on 16 vCPUs (AMD EPYC, Intel Xeon)."]}